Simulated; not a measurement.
{"material": "amorphous Si₄₀B₃₃Al₂₇ oxide", "family": "silicate glasses and oxynitrides", "design": {"base": "Si", "second": "Al", "second_percent": 27, "third": "B", "third_percent": 33, "fourth": null, "fourth_percent": 0, "nitrogen": 0}, "nominal_atomic_percent": {"Al": 10.0, "B": 12.22, "O": 62.96, "Si": 14.81}, "method": "One cell of this glass, which learned potentials quenched from the melt and DFT then relaxed. One cell's values scatter about the glass's. Springs kept the hot anions from pairing. So fast a quench leaves more disorder than a real glass has, and the composition may really crystallise or unmix. VASP then calculated the cells in r²SCAN+rVV10 at one k-point, without spin. A cell counts as relaxed if no force is over 0.15 eV/Å. A learned potential proposes how the ions follow a strain or a field, and directions in which it slides are pinned. That can leave one cell's modulus a fifth too high. The moduli are Voigt's averages, an upper bound. Neighbours are counted within 1.32 times the cation's usual distance to its three nearest anions, and their means are over the cations. The mean bond length averages each kind of bond's median. The formation energy is from the elements' crystals and molecules, whose runs had their own cutoff and k-meshes, with no correction. The electrons' responses are plain r²SCAN's. The spectrum is of independent electrons on a finer mesh, with the empty bands raised by HSE06's shift. Tauc's line is fitted where α is 30,000 to 200,000 per cm, and no gap is given where it ends well below the cells' lowest transitions. The index is at 633 nm, from ε∞ in a finite field, with that spectrum's dispersion.", "check_against_measurements": {"summary": "Against measurements on dense films and bulk glasses of oxides and oxynitrides, this method's mean error, and its root-mean-square error in a change, were: density 1% low and 5% (45 cases); Young's modulus 18% low and 21% (29 cases); index 1% high and 3% (34 cases); dielectric constant κ 3% low and 37% (76 cases); Tauc gap 13% low and 23% (31 cases, and 1 with no value). Over amorphous materials of all sorts, they were 1% high and 2% for 50 bond lengths, and 1% high and 13% for 53 coordination numbers. No formation energy or thermal conductivity was compared.", "properties": {"density": {"bar": "met", "least_change_taken_as_resolved": "12%"}, "Young's modulus": {"bar": "missed, with an error in a change of 21% (23% among films), against a bar of 11% and 64% for predicting no change", "least_change_taken_as_resolved": "26%"}, "refractive index": {"bar": "missed, with an error in a change of 4.1% among films, against a bar of 3.5% and 19% for predicting no change", "least_change_taken_as_resolved": "7%"}, "dielectric constant κ": {"bar": "missed, with an error in a change of 37% (45% among films), against a bar of 15% and 90% for predicting no change", "least_change_taken_as_resolved": "57%"}, "Tauc gap": {"bar": "missed, with an error in a change of 23%, against a bar of 9% and 39% for predicting no change", "least_change_taken_as_resolved": "26%"}, "mean bond length": {"bar": "missed, with an error in a change of 2.7% among films, against a bar of 2% and 22% for predicting no change", "least_change_taken_as_resolved": "4%"}, "mean coordination number": {"bar": "missed, with an error in a change of 13% (15% among films), against a bar of 10% and 69% for predicting no change", "least_change_taken_as_resolved": "17%"}}}, "atoms_in_the_cell": {"Al": 10, "B": 12, "O": 61, "Si": 14}, "density_g_per_cm3": 2.266, "youngs_modulus_gpa": 62.119, "mean_coordination": 3.722, "mean_bond_length_angstrom": 1.604, "formation_energy_ev_per_atom": -2.874, "bulk_modulus_gpa": 39.675, "shear_modulus_gpa": 25.067, "failures": [], "structure_from_the_learned_potential": {"cubic_cell_side_angstrom": 10.918, "positions_angstrom": {"Al": [[7.352, 1.174, 4.015], [9.986, 10.524, 4.715], [7.573, 6.059, 2.635], [4.654, 0.94, 4.648], [4.459, 10.69, 10.472], [7.666, 9.142, 3.294], [5.06, 10.534, 2.251], [3.582, 10.879, 7.915], [10.339, 7.612, 8.404], [5.734, 1.956, 8.875]], "B": [[9.766, 6.207, 5.956], [7.772, 7.434, 9.571], [1.41, 7.229, 10.237], [2.538, 4.508, 7.333], [0.154, 5.046, 7.864], [1.114, 7.229, 1.882], [10.058, 3.165, 9.178], [7.156, 6.396, 6.5], [5.966, 0.788, 6.69], [5.259, 7.955, 6.453], [4.828, 9.202, 4.26], [0.727, 1.442, 9.736]], "O": [[5.295, 3.186, 7.82], [10.627, 6.201, 7.113], [6.598, 0.797, 7.843], [4.608, 7.739, 7.635], [6.56, 7.613, 6.219], [10.706, 7.379, 2.17], [6.429, 5.429, 7.105], [8.648, 7.477, 8.575], [5.827, 0.919, 3.111], [3.916, 9.542, 9.228], [8.183, 0.218, 10.462], [3.729, 5.168, 7.394], [8.516, 2.325, 1.108], [8.608, 4.804, 2.103], [5.84, 10.225, 0.57], [0.289, 2.74, 9.804], [10.1, 4.227, 8.296], [4.229, 6.051, 3.793], [8.454, 6.21, 6.15], [2.204, 4.523, 4.222], [2.998, 4.942, 1.722], [6.428, 6.682, 1.484], [3.633, 0.112, 1.112], [8.424, 7.521, 3.347], [5.134, 4.812, 0.134], [0.898, 2.358, 4.674], [2.368, 3.382, 6.579], [0.12, 9.043, 7.871], [6.47, 2.161, 10.395], [6.316, 1.317, 5.467], [8.214, 2.589, 3.655], [8.052, 9.692, 1.729], [5.852, 9.047, 3.315], [0.181, 6.937, 9.806], [7.113, 6.268, 9.886], [4.262, 1.002, 9.231], [4.649, 0.279, 6.517], [4.038, 10.27, 3.854], [10.344, 6.281, 4.728], [0.157, 0.582, 8.87], [5.044, 4.085, 5.351], [1.897, 6.922, 2.978], [5.186, 3.885, 2.656], [1.48, 4.957, 8.071], [6.77, 5.538, 4.068], [10.51, 0.54, 3.365], [8.855, 2.606, 9.415], [4.809, 7.336, 10.339], [10.545, 3.098, 2.5], [1.766, 1.068, 10.571], [4.593, 8.608, 5.443], [10.462, 0.125, 6.285], [1.708, 7.387, 0.663], [8.161, 10.509, 4.336], [2.035, 10.768, 7.286], [2.427, 7.392, 9.295], [3.687, 2.655, 0.745], [1.742, 1.624, 2.272], [7.455, 8.589, 10.267], [10.364, 8.863, 4.415], [3.468, 2.121, 4.506]], "Si": [[7.488, 9.883, 0.272], [0.441, 10.573, 7.53], [8.932, 3.262, 2.37], [10.072, 7.509, 3.669], [5.888, 6.262, 0.041], [5.35, 4.866, 3.968], [0.417, 1.877, 3.203], [5.148, 4.463, 6.925], [2.793, 5.608, 3.192], [4.292, 4.055, 1.296], [3.938, 7.879, 9.111], [2.621, 1.459, 0.975], [2.295, 3.081, 4.985], [8.027, 1.843, 10.595]]}}, "structure_relaxed_by_dft": {"cubic_cell_side_angstrom": 10.903, "positions_angstrom": {"Al": [[7.345, 1.179, 4.016], [9.957, 10.504, 4.706], [7.56, 6.052, 2.627], [4.653, 0.926, 4.649], [4.457, 10.685, 10.453], [7.65, 9.123, 3.295], [5.051, 10.517, 2.242], [3.569, 10.866, 7.905], [10.323, 7.586, 8.382], [5.733, 1.966, 8.882]], "B": [[9.759, 6.204, 5.929], [7.756, 7.418, 9.546], [1.407, 7.204, 10.21], [2.555, 4.501, 7.331], [0.158, 5.044, 7.851], [1.113, 7.206, 1.867], [10.036, 3.169, 9.169], [7.16, 6.43, 6.479], [5.967, 0.78, 6.693], [5.251, 7.956, 6.446], [4.806, 9.173, 4.252], [0.714, 1.436, 9.727]], "O": [[5.337, 3.204, 7.825], [10.62, 6.199, 7.088], [6.592, 0.8, 7.853], [4.616, 7.732, 7.631], [6.566, 7.652, 6.209], [10.685, 7.356, 2.145], [6.426, 5.463, 7.076], [8.631, 7.464, 8.545], [5.827, 0.909, 3.109], [3.908, 9.539, 9.212], [8.179, 0.213, 10.448], [3.744, 5.167, 7.4], [8.533, 2.307, 1.118], [8.593, 4.801, 2.09], [5.833, 10.209, 0.564], [0.282, 2.738, 9.794], [10.08, 4.234, 8.287], [4.23, 6.047, 3.791], [8.452, 6.243, 6.117], [2.203, 4.519, 4.241], [2.983, 4.927, 1.735], [6.412, 6.673, 1.484], [3.632, 0.114, 1.111], [8.409, 7.506, 3.332], [5.11, 4.805, 0.126], [0.907, 2.341, 4.688], [2.398, 3.365, 6.586], [0.109, 9.025, 7.86], [6.457, 2.149, 10.412], [6.318, 1.304, 5.467], [8.199, 2.602, 3.663], [8.042, 9.67, 1.731], [5.841, 9.021, 3.313], [0.176, 6.898, 9.778], [7.089, 6.252, 9.865], [4.256, 1.01, 9.211], [4.643, 0.269, 6.512], [4.027, 10.254, 3.842], [10.338, 6.258, 4.694], [0.138, 0.581, 8.858], [5.042, 4.08, 5.35], [1.888, 6.913, 2.976], [5.181, 3.878, 2.649], [1.482, 4.952, 8.045], [6.771, 5.526, 4.064], [10.478, 0.547, 3.363], [8.832, 2.608, 9.408], [4.794, 7.337, 10.334], [10.539, 3.112, 2.527], [1.754, 1.053, 10.561], [4.558, 8.578, 5.432], [10.428, 0.119, 6.274], [1.712, 7.365, 0.651], [8.141, 10.489, 4.332], [2.02, 10.762, 7.279], [2.418, 7.387, 9.266], [3.676, 2.647, 0.737], [1.738, 1.618, 2.277], [7.442, 8.572, 10.249], [10.345, 8.848, 4.39], [3.479, 2.119, 4.493]], "Si": [[7.479, 9.862, 0.27], [0.425, 10.557, 7.521], [8.927, 3.262, 2.375], [10.055, 7.49, 3.646], [5.868, 6.255, 0.04], [5.349, 4.857, 3.965], [0.419, 1.877, 3.214], [5.165, 4.472, 6.92], [2.787, 5.602, 3.203], [4.276, 4.047, 1.293], [3.93, 7.874, 9.095], [2.609, 1.453, 0.975], [2.305, 3.072, 4.992], [8.021, 1.836, 10.592]]}}, "run_times": ["melt and quench on the learned potential PET-MAD-S 1.6 (with VASP's single points, to correct its pressure), 5 runs (97 to 100 atoms): 4,024 to 6,864 s each on 4 vCPUs (AMD EPYC, Intel Xeon).", "r²SCAN+rVV10 relaxation in VASP, 6 runs (97 to 100 atoms): 251 to 641 s each on 16 vCPUs (AMD EPYC, Intel Xeon).", "r²SCAN response to a field in VASP, 4 runs (97 to 100 atoms): 545 to 1,425 s each on 16 vCPUs (AMD EPYC, Intel Xeon).", "r²SCAN response to a field in VASP (again, by damped steps, as the Born charges had missed their sum rule), 2 runs (100 atoms): 1,688 to 1,751 s each on 16 vCPUs (AMD EPYC).", "r²SCAN+rVV10 force constants in VASP, 4 runs (97 to 100 atoms): 462 to 687 s each on 16 vCPUs (AMD EPYC).", "r²SCAN+rVV10 elastic constants in VASP, 6 runs (97 to 100 atoms): 679 to 1,409 s each on 16 vCPUs (AMD EPYC, Intel Xeon).", "HSE06 levels in VASP, 4 runs (97 to 100 atoms): 97 to 196 s each on 16 vCPUs (AMD EPYC, Intel Xeon).", "r²SCAN optical spectrum in VASP, 4 runs (97 to 100 atoms): 419 to 1,190 s each on 16 vCPUs (AMD EPYC).", "melt and quench on the learned potential PET-MAD-S 1.6 (97 atoms): 5,557 s on 4 vCPUs (AMD EPYC)."]}